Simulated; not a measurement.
{"formula": "LaYO2(CN2)", "space_group": "P3m1", "property": "refractive index and optical absorption", "method": {"name": "r²SCAN by independent particles, moved to HSE06's gap, without excitons, local fields, phonons or spin–orbit coupling", "program": "dft", "known_error": "In our tests on 54 crystals with direct gaps over 1.2 eV, it missed the refractive index measured below the gap by 3% on average, while Abbe numbers were about a quarter too high, and absorption near the edge was often only half the measured."}, "notes": ["Local fields, which are strong in a molecule or a molecular ion, would lower the index most along its bonds, and can halve the birefringence, though they hardly changed a carbonate's. r²SCAN misplaces the f levels of La, so the transitions from or to them are unreliable.", "The remaining notes are on the crystal's structure and ground state.", "The gap in r²SCAN is typically 20 to 30% too narrow, by our tests."], "values": {"refractive_index_at_long_wavelengths": 1.96, "electronic_permittivity": 3.85, "refractive_index_at_589_nm": 2.0, "refractive_index_at_589_nm_by_polarisation": {"across c": 1.88, "along c": 2.23}, "birefringence_at_long_wavelengths": 0.314, "birefringence_at_589_nm": 0.345, "abbe_number": 34, "onset_of_direct_absorption_at_1_per_μm_eV": 5.35, "onset_above_band_gap_eV": 0.23, "onset_of_direct_absorption_at_10_per_μm_eV": 5.63, "direct_absorption_at_589_nm_per_μm": 0, "efficiency_of_an_ideal_solar_cell_0.5_μm_thick_by_direct_absorption_percent": 0.0}, "structure": {"cell": {"a": 3.858, "c": 8.302}, "sites": [["La", "1a", 0, 0, 0], ["Y", "1b", "1/3", "2/3", 0.3595], ["C", "1c", "2/3", "1/3", 0.6724], ["O", "1a", 0, 0, 0.2935], ["O", "1b", "1/3", "2/3", 0.0881], ["N", "1c", "2/3", "1/3", 0.5246], ["N", "1c", "2/3", "1/3", 0.8205]], "relaxed_in": "r²SCAN", "starting_structure": "a calculated one from the Open Quantum Materials Database"}, "ground_state": {"method": "r²SCAN", "program": "dft", "energy_above_hull_meV_per_atom": 31, "magnetic_order": "none"}, "notes_on_the_results": {"notes": ["Every transition is moved up by 0.84 eV, which makes the least direct gap 5.14 eV, as in HSE06. That is also its band gap, to within 0.02 eV.", "The transition across r²SCAN's least direct gap, at K, is forbidden or nearly so: its Kane energy 2|p|²/m is under 0.01 eV. The first transition at that point whose mean Kane energy is 1 eV or more lies 2.22 eV higher.", "The polarisations' onsets lie close together: their spread, from where one reaches 1 per μm to where all do, is 0.03 eV.", "Up to 12 eV, the mean ε₂, smoothed, has peaks of 5.9 at 7.7 eV, 4.8 at 9.6 eV and 4.7 at 10.6 eV.", "The onsets share the error of HSE06's gap. In our tests on crystals other than halides to which it gave 4 to 6 eV, HSE06 missed 14 measured band gaps by 0.4 eV on average, nearly always too narrow, and 28 edges of absorption by as much, either way."]}, "run_times": {"this_property": ["HSE06 single point with band energies (7 atoms, 75 k-points, bands at 6 k-points): 18 s on 16 vCPUs (AMD EPYC).", "r²SCAN single point with independent-particle optics, 2 runs (7 atoms, 196 k-points): 12 s (1 k-point for the optics, 31 empty bands) and 3.8 min (40 empty bands) on 4 vCPUs (AMD EPYC).", "Together these used 21 vCPU-minutes."]}}